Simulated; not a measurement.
{"formula": "CaMnSn", "space_group": "P4/nmm", "property": "surface energy and band edges", "of": {"face": "(1 0 1)", "termination": "Sn, with Mn at 0.87 Å beneath it as cut"}, "method": {"name": "r²SCAN on a slab, with HSE06 for the band edges that are marked so", "program": "dft", "known_error": "Magnets with a gap are untested, and on ten faces of other crystals ionisation energies were on average 0.8 eV too low in r²SCAN and 0.4 eV off in HSE06, and up to 1.7 and 1.1 too low."}, "notes": ["The slab was started in the crystal's magnetic order, and no other was tried at the face.", "The band edges given are the crystal's own.", "The surface stress is rough: in our test on one face of a metal, it went from 0.8 to 1.9 N/m with the mesh and the thickness.", "The moments are sizes, for each element's outermost atoms, however deep those lie. Each is within a sphere whose radius is about 0.4 of its atom's shortest bond, so a change in that bond at the face changes the value by that alone.", "The cut parts a slightly buckled plane of atoms, and a face that ends in the whole plane can have very different values.", "The slab's atoms weren't shaken in DFT, so any distortion that orders the orbitals at the face may have been missed. In our tests with a U on six faces whose ions have a choice of orbitals, shaking lowered two surface energies, by 12 and 23%.", "The slab is bare and stoichiometric. A learned potential (PET-OMat) chose its cut and starting positions, from which r²SCAN relaxed it, with its middle held. A reconstruction may have been missed.", "The values leave out spin–orbit coupling.", "The remaining notes are on the crystal's structure and ground state.", "r²SCAN can choose the wrong magnetic order, or give one to a crystal that really has none."], "caution": "Some of these results are doubtful; see the notes after them.", "structure": {"origin_choice": 2, "cell": {"a": 4.507, "c": 7.428}, "sites": [["Ca", "2c", 0.25, 0.25, 0.3267], ["Mn", "2a", 0.75, 0.25, 0], ["Sn", "2c", 0.25, 0.25, 0.7737]], "relaxed_in": "r²SCAN", "starting_structure": "a measured one from the Crystallography Open Database", "slab": {"atoms": 60, "thickness_A": 19.3, "surface_cell": {"a": 4.51, "b": 17.38, "gamma": 90.0}}}, "values": {"surface_energy_J_per_m2": 1.23, "ionisation_energy_eV": 4.4, "electron_affinity_eV": 4.11, "ionisation_energy_hse06_eV": 4.61, "electron_affinity_hse06_eV": 4.13, "work_function_eV": 4.33, "gap_at_face_eV": 0.0, "tensile_surface_stress_averaged_over_directions_N_per_m": 0.2, "outer_atoms_move_out_from_slab_middle_A": {"Sn": -0.08}, "moment_within_spheres_of_topmost_atoms_μB": {"Mn": 3.95}, "their_moment_within_spheres_in_the_crystal_μB": {"Mn": 4.13}}, "ground_state": {"method": "r²SCAN", "program": "dft", "energy_above_hull_meV_per_atom": 0, "magnetic_order": "antiferromagnetic"}, "notes_on_the_results": {"notes": ["Those differ slightly, which adds to the error of any difference between the runs, and can by itself fail a check.", "The slab has no gap. That may be because its faces have states of their own, but also because its d or f electrons have filled other orbitals than in the crystal, so all its values are doubtful.", "HSE06 was run on a mesh that is coarse for a slab with no gap, so its band edges are less sure.", "The cut breaks 15.3 Ca–Sn (3.27 to 3.32 Å) and 5.1 Mn–Sn (2.81 Å) bonds per nm², besides 5.1 Ca–Ca (4.10 Å), 5.1 Ca–Mn (3.31 Å) and 5.1 Mn–Mn (3.19 Å) contacts, for the two new faces together.", "Another cut of this face gives 0.94 J/m².", "The remaining notes are on the crystal's structure and ground state.", "Calculated moments can open a gap as narrow as this crystal's in one that is really a metal, as r²SCAN's do in TaSe₂, though a real gap may also be wider."]}, "run_times": {"this_property": ["The learned potential PET-OMat, first guess at the structure, which DFT may not use (12 atoms): 11 s on 4 vCPUs (AMD EPYC).", "The learned potential PET-OMat, screening and relaxations of candidate slabs, 3 runs (at most 96 atoms): from 57 s (1 face) to 2.7 min (12 faces) on 16 vCPUs (AMD EPYC), summing to 5.0 min.", "r²SCAN relaxation in a fixed cell, 12 runs (spin-polarised, cell with vacuum): from 17 s (12 atoms, 25 k-points, 5 steps) to 5.3 min (60 atoms, 24 k-points, 4 steps) on 16 vCPUs (AMD EPYC), summing to 22 min.", "r²SCAN single point, 5 runs (12 atoms, spin-polarised): from 19 s (147 k-points) to 33 s (112 k-points) on 4 vCPUs (AMD EPYC), summing to 2.1 min.", "r²SCAN single point, 15 runs (spin-polarised): from 22 s (36 atoms, 4 k-points, cell with vacuum) to 6.4 min (60 atoms, 48 k-points, cell with vacuum) on 16 vCPUs (AMD EPYC), summing to 23 min.", "r²SCAN single point with band energies, 3 runs (spin-polarised, cell with vacuum): from 55 s (24 atoms, 49 k-points, bands at 28 k-points) to 3.1 min (60 atoms, 14 k-points, bands at 18 k-points) on 16 vCPUs (AMD EPYC), summing to 7.1 min.", "r²SCAN single point with band energies, 2 runs (12 atoms, bands at 1 k-point, spin-polarised): 11 s (36 k-points) and 16 s (98 k-points) on 4 vCPUs (AMD EPYC).", "HSE06 single point with band energies, 2 runs (12 atoms, 36 k-points, spin-polarised): 45 s (bands at 3 k-points) and 49 s (bands at 4 k-points) on 16 vCPUs (AMD EPYC).", "HSE06 single point (12 atoms, 36 k-points, spin-polarised): 89 s on 16 vCPUs (AMD EPYC).", "HSE06 single point, 5 runs (spin-polarised, cell with vacuum): from 61 s (12 atoms, 16 k-points) to 10 min (36 atoms, 10 k-points) on 16 vCPUs (AMD EPYC), summing to 32 min.", "Together these used 25 vCPU-hours.", "These runs were for 5 cuts of its faces together."]}}